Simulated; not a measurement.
{"step": "SiH2Br* → SiHBr* + H*", "face": "tetragonal MoSi₂(110)", "about": "Part of a network of reactions for the thermal atomic layer deposition of MoSi2 on itself. The slab was cut from the crystal at rev-vdW-DF2's lattice (a = 3.215, c = 7.867 Å), and is 6.8 Å thick, with its lowest 50% of atoms held and Mo and Si outermost. In rev-vdW-DF2 its surface energy is 8% above that of the lowest face that was tried, (112), at chemical potentials midway between those of the film's equilibria with its two neighbouring solids. In rev-vdW-DF2's tests of this slab with Cl, CO and an adatom, a finer k-mesh than the energies' moved an energy of adsorption by up to 0.005 eV (0.2%), a wider cell (where the site was the same) by 0.007 eV (0.3%), and more held layers by 0.04 eV (2.1%), where the percentages are of those energies' mean size. The film is taken to be this form of the crystal, though it may grow in another, or be amorphous.", "method": "Plane-wave PAW DFT in our DFT code. rev-vdW-DF2 made the structures and vibrations, from starts that learned potentials proposed, and r²SCAN+rVV10, optB88-vdW and RPBE are single points on those structures. optB88-vdW is close kin to rev-vdW-DF2, so their agreement shows little, and RPBE has no dispersion, so it binds large fragments too weakly. A star marks what is adsorbed. Each fragment is alone in its cell on a clean face, where a film that grows is crowded and rough. Energies are electronic, with no zero-point energy unless they say so. The slab is Mo28Si56, with its lowest 42 atoms held, in a cell of 1.25 nm² by 22.5 Å, with a dipole correction. Its k-mesh is 2×2 shifted for structures and 3×3 for energies, which are extrapolated from a Gaussian smearing of 0.2 eV. Each energy had a search for lower electronic states. rev-vdW-DF2's also tested for a magnet, and the other methods have spin only where it found one. Wavenumbers are with the slab held still, so by the reduced mass the stretch of a bond to one of its atoms is too low, by up to about half where that atom is much the lighter. Reactants and products are each at their lowest found, and apart, from runs that aren't among those timed here. Atoms count as bonded within 1.22 times the sum of their covalent radii plus 0.1 Å, and hollows of different stacking aren't told apart.", "search": "The learned potential PET-MAD began 18 scans and 40 guesses with the bonds half made, and refined the lowest, which it also tried at 24 other places. Another learned potential climbed from 32 copies of the lowest tops. DFT tried 2 of the lowest paths, and a lower one may exist. Moves between sites and conformers are taken to be faster than the step. One calculator jumped between all these structures, which is the likely cause of any warning on its trajectory's energy.", "known_errors": ["Against 15 barriers of small molecules on Ru, Rh, Ir and NiAl, derived from measurements (three are those of functionals that match molecular beams, one of them RPBE), the mean absolute error was 0.41 eV (46% of the mean size) in rev-vdW-DF2, 0.50 (55%) in r²SCAN+rVV10, 0.35 (39%) in optB88-vdW and 0.16 (18%) in RPBE. On average rev-vdW-DF2 put the 7 from the gas 0.56 eV (77%) too low, the 5 splittings on the surface 0.29 eV (31%) too low and the 3 recombinations 0.28 eV (22%) too high. In rev-vdW-DF2, 29 differences between them of over 0.2 eV (0.87 on average) were 58% off, and 86% had the right sign. So rev-vdW-DF2 missed our pass mark (0.2 eV and 25%, with differences under 50% off and 85% right in sign). RPBE met it. Trends between faces are barely tested. No measured case had a halogen, a precursor or a large ligand, or was on Mo or a silicide.", "A random 162 steps were searched again on PET-MAD alone, about three times as hard and from another seed. In rev-vdW-DF2 its top was over 0.1 eV lower (about 14% of a typical barrier) in 24, and that much higher in 11. Only 10 of the lower ones were converged saddles that lead to the products, and those were at most 0.5 eV lower.", "As a test of the program alone, VASP made r²SCAN+rVV10 single points on the same structures for 1099 steps of smaller fragments without spin. Its barriers differed from our DFT code's by a mean 0.004 eV (0.6% of their mean size), and by at most 0.03."], "outcome": "The top is a saddle that was converged on DFT's forces, with a negative curvature along its mode. DFT relaxations from its two sides gave the structures before and after it. Those could stop at 0.05 eV/Å, so either may be a shelf and no true minimum.", "reaction_energy_eV": {"rev-vdW-DF2": 0.03, "r²SCAN+rVV10": -0.09, "optB88-vdW": 0.12, "RPBE": -0.08, "range": "0.21 eV, of values near zero (0.21 eV without RPBE)", "signs": "differ"}, "in_rev-vdW-DF2": {"apart": {"SiH2Br*": "Si to 1 Mo; Br to 1 Mo", "H*": "H to 1 Mo", "SiHBr*": "Si to 2 Mo and 2 Si; H to 1 Mo"}, "along_the_path": {"before": {"eV_against_the_top_on_the_structures_mesh": -0.23, "parting_Si1–H3_Å": 1.86, "bonded": "Si to 1 Mo and 2 Si; H to 1 Mo; Br to 1 Mo"}, "top": {"eV_against_the_top_on_the_structures_mesh": 0.0, "parting_Si1–H3_Å": 2.5, "bonded": "Si to 1 Mo and 2 Si; H to 1 Mo and 1 Si; Br to 1 Mo"}, "after": {"eV_against_the_top_on_the_structures_mesh": -0.5, "parting_Si1–H3_Å": 2.58, "bonded": "Si to 2 Mo and 2 Si; H to 1 Mo and 1 Si; Br to 1 Mo"}}, "at_the_top": {"bonds_to_the_slab_Å": {"Si1–Si(s)": [2.27, 2.76], "Si1–Mo(s)": [2.47], "H3–Mo(s)": [1.8], "H3–Si(s)": [1.84], "Br4–Mo(s)": [2.7]}, "own_bonds_Å": {"Si1–H2": 1.5, "Si1–Br4": 2.85}, "bader_charge_e": -0.71, "bader_charges_e": {"Si1": 0.79, "H2": -0.6, "H3": -0.4, "Br4": -0.5}, "work_function_eV": {"clean": 4.45, "with_it": 4.7}, "d_band_centre_of_the_bonded_atoms_when_clean_eV": -0.11, "largest_move_of_a_slab_atom_Å": 0.16, "wavenumbers_cm-1": "92i 55 76 135 211 337 375 451 504 654 1484 2085", "structure_Å": "Si1 0.00 0.00 1.86; H2 -0.13 0.97 3.00; H3 2.41 0.33 1.25; Br4 -2.02 -1.89 2.54; Si(s) -1.27 -0.07 -0.03; Si(s) 0.66 2.01 0.08; Mo(s) 1.51 -0.61 0.00; Si(s) 3.23 1.44 0.03; Mo(s) -2.78 -2.11 -0.04"}}, "notes": ["Past the top further bonds part, to give SiH* + Br* + H*, so the path doesn't end at the equation's products, and any backward rate follows only from detailed balance."], "run_times": ["a search for a fragment's poses with the learned potential PET-MAD (88 atoms): 279 s on 16 vCPUs (Intel Xeon).", "a search for a step's saddles with the learned potential PET-MAD (88 atoms): 1,777 s on 16 vCPUs (Intel Xeon).", "rev-vdW-DF2 search for a saddle and its ends in our DFT code, with the learned potential PET-MAD choosing the steps (88 atoms): 606 s on 16 vCPUs (AMD EPYC).", "rev-vdW-DF2 relaxation of a slab in our DFT code (84 atoms): 23 s on 16 vCPUs (AMD EPYC).", "rev-vdW-DF2 single point on a slab in our DFT code, with a search for lower electronic states, 3 runs (84 to 88 atoms): 35 to 324 s each on 16 vCPUs (AMD EPYC, Intel Xeon).", "r²SCAN+rVV10 single point on a slab in our DFT code, with a search for lower electronic states, 2 runs (84 to 88 atoms): 251 to 293 s each on 16 vCPUs (Intel Xeon).", "optB88-vdW single point on a slab in our DFT code, with a search for lower electronic states, 2 runs (84 to 88 atoms): 50 to 63 s each on 16 vCPUs (AMD EPYC, Intel Xeon).", "RPBE single point on a slab in our DFT code, with a search for lower electronic states, 2 runs (84 to 88 atoms): 48 to 101 s each on 16 vCPUs (Intel Xeon).", "searches for saddles and their ends with a learned potential, and not DFT (88 atoms): 22 s on one shared H100.", "rev-vdW-DF2 force constants of an adsorbate by finite differences in our DFT code (88 atoms): 488 s on 16 vCPUs (Intel Xeon)."]}